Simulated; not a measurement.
{"series": "Zr adatoms on faces of Au", "what_changes": "the face", "about": "These values are gathered from the members' own records, and the series may have further members that aren't given here. A pair of members is compared in the methods that have both. The methods disagree on it if two put it in opposite orders, each by more than any stated margin, and it's otherwise too close to tell if one is within that margin. Signs are counted likewise. A percentage is null where the mean size is within the margin. Agreement between methods doesn't show that they're right.", "quantities": [{"quantity": "barrier for hopping, in the easiest direction, in eV", "methods_and_checks": ["Plane-wave PAW in the DFT code. Sites and paths were searched on a learned potential that was corrected to each member's first method, and were converged in every semilocal one, while any hybrid's values are single points. A barrier for hopping is the highest saddle on the lowest route that was found from the adatom's lowest site to a copy of it, less that site's energy. On flat faces, mostly of metals, r²SCAN+rVV10's barriers have a median error of 26% against 87 measurements, which misses our mark of 20%."], "members": [{"member": "Au(100)", "note": "Its own record lists a doubt, and the adatom is only metastable on the surface.", "r²SCAN+rVV10": 1.41, "PBEsol": 1.401}, {"member": "Au(111)", "note": "Its own record lists a doubt, and the adatom is only metastable on the surface.", "r²SCAN+rVV10": 0.066, "PBEsol": 0.086, "RPBE": 0.035}], "agreement": {"margin": 0.02, "all methods": {"on_each_member's_sign": {"agree": 2, "disagree": 0}, "on_each_pair's_order": {"agree": 1, "disagree": 0}}, "PBEsol against r²SCAN+rVV10": {"on_each_member's_sign": {"agree": 2, "disagree": 0}, "on_each_pair's_order": {"agree": 1, "disagree": 0}, "mean_difference": 0.0055, "mean_absolute_difference_as_percent_of_the_mean_size": 2.0, "mean_absolute_difference_in_changes_between_members_as_percent_of_their_mean_size": 2.2}}}, {"quantity": "barrier for exchange with a surface atom, in eV", "methods_and_checks": ["Plane-wave PAW in the DFT code. Sites and paths were searched on a learned potential that was corrected to each member's first method, and were converged in every semilocal one, while any hybrid's values are single points. In an exchange the adatom takes a surface atom's place, and that atom becomes the adatom. On flat faces, mostly of metals, r²SCAN+rVV10's barriers have a median error of 26% against 87 measurements, which misses our mark of 20%."], "members": [{"member": "Au(100)", "note": "Its own record lists a doubt, and the adatom is only metastable on the surface.", "r²SCAN+rVV10": 0.046, "PBEsol": 0.087, "RPBE": 0.005}, {"member": "Au(111)", "note": "Its own record lists a doubt, and the adatom is only metastable on the surface.", "r²SCAN+rVV10": 0.263, "PBEsol": 0.368, "RPBE": 0.079}], "agreement": {"margin": 0.02, "all methods": {"on_each_member's_sign": {"agree": 1, "disagree": 0, "too_close_to_tell": 1}, "on_each_pair's_order": {"agree": 1, "disagree": 0}}, "PBEsol against r²SCAN+rVV10": {"on_each_member's_sign": {"agree": 2, "disagree": 0}, "on_each_pair's_order": {"agree": 1, "disagree": 0}, "mean_difference": 0.073, "mean_absolute_difference_as_percent_of_the_mean_size": 47.2, "mean_absolute_difference_in_changes_between_members_as_percent_of_their_mean_size": 29.5}, "RPBE against r²SCAN+rVV10": {"on_each_member's_sign": {"agree": 1, "disagree": 0, "too_close_to_tell": 1}, "on_each_pair's_order": {"agree": 1, "disagree": 0}, "mean_difference": -0.113, "mean_absolute_difference_as_percent_of_the_mean_size": 72.8, "mean_absolute_difference_in_changes_between_members_as_percent_of_their_mean_size": 65.9}}}, {"quantity": "adsorption energy, in eV", "methods_and_checks": ["Plane-wave PAW in the DFT code. Sites and paths were searched on a learned potential that was corrected to each member's first method, and were converged in every semilocal one, while any hybrid's values are single points. An adsorption energy is from the clean slab and the free atom, and is negative where the atom binds. Against 26 measured adsorption energies of metal atoms, nearly all on metals, r²SCAN+rVV10's median error is 26% (0.53 eV; always guessing the measured median gives 15%), and it binds too strongly in 21. That misses our mark of 10%."], "members": [{"member": "Au(100)", "note": "Its own record lists a doubt, and the adatom is only metastable on the surface.", "r²SCAN+rVV10": -5.651, "PBEsol": -6.444, "RPBE": -5.193}, {"member": "Au(111)", "note": "Its own record lists a doubt, and the adatom is only metastable on the surface.", "r²SCAN+rVV10": -4.602, "PBEsol": -5.437, "RPBE": -4.215}], "agreement": {"margin": 0.02, "all methods": {"on_each_member's_sign": {"agree": 2, "disagree": 0}, "on_each_pair's_order": {"agree": 1, "disagree": 0}}, "PBEsol against r²SCAN+rVV10": {"on_each_member's_sign": {"agree": 2, "disagree": 0}, "on_each_pair's_order": {"agree": 1, "disagree": 0}, "mean_difference": -0.814, "mean_absolute_difference_as_percent_of_the_mean_size": 15.9, "mean_absolute_difference_in_changes_between_members_as_percent_of_their_mean_size": 4.0}, "RPBE against r²SCAN+rVV10": {"on_each_member's_sign": {"agree": 2, "disagree": 0}, "on_each_pair's_order": {"agree": 1, "disagree": 0}, "mean_difference": 0.423, "mean_absolute_difference_as_percent_of_the_mean_size": 8.2, "mean_absolute_difference_in_changes_between_members_as_percent_of_their_mean_size": 6.8}}}]}